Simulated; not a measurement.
{"formula": "TbFe4P12", "space_group": "Im-3", "property": "orbital make-up of the electronic states", "method": {"name": "r²SCAN, with Löwdin's projections of the states", "program": "our DFT code", "known_error": "In our tests on 61 crystals, our DFT code and VASP agreed within 0.05 eV on a centre and 1 point on a share nine times in ten, but another choice of orbitals often changes a share by 10 to 60% of itself, and typically moves a centre by 0.1 eV, or by 0.3 for an early metal's d and 0.7 for a metal's p."}, "notes": ["Our DFT code projects the states on free atoms' orbitals, made orthogonal by Löwdin's method, and our own script averages over energy, so counts and shares are approximate.", "A shell's centre is the mean energy of the middle 80% of its filled states, over all its element's atoms, and its marks are the means around their 10% and 90% points. Its count includes its share of the bonds, so a formally empty shell has one too.", "Energies are from the Fermi level, and states are counted down to −12 eV, or −17 for Tb 5d and P 3p. A shell may have gaps between its marks, so its centre is a mean and needn't be a level. Weight in a distant band can pull a mark far out, and the centre too.", "Densities of states are of both spins, and are converged to about 5%, except beside narrow peaks and in dips. Those at the Fermi level are averaged over about 0.1 eV, so beside a steep edge they take in its tail.", "The rest of the states lies in shells that aren't named, such as most elements' outer s, or in no orbital, as between the atoms. Most metals' empty p shells aren't projected on, so their neighbours' counts and shares take in part of that weight.", "The d shell of Tb is wide enough to take in part of the neighbours' states, so its weight in the filled states and at the Fermi level can be too high.", "The remaining notes are on the crystal's structure and ground state.", "Tb is calculated as trivalent, with its 4f electrons held in the core, so their moment and levels are left out. Its PAW file is pslibrary's, regenerated with an added f projector that was set by agreement with VASP.", "r²SCAN puts the magnetic metals Cr, Fe and Co too low in energy beside many of their compounds, so one that has been made can seem unstable, most of all where that element is among its competing phases."], "values": {"filled_shells": {"Tb 5d": {"electrons_per_atom": 2.2, "centre_eV": -4.3, "lower_mark_eV": null, "upper_mark_eV": -0.8}, "Fe 3d": {"electrons_per_atom": 7.1, "centre_eV": -1.4, "lower_mark_eV": -4.2, "upper_mark_eV": -0.3}, "P 3p": {"electrons_per_atom": 3.4, "centre_eV": -3.95, "lower_mark_eV": -9.2, "upper_mark_eV": -1.0}}, "states_at_the_fermi_level_per_eV_per_atom": 0.37, "mean_states_per_eV_per_atom_in_ranges_from_the_fermi_level": {"−1.5 to 0 eV": 1.01, "−0.3 to 0 eV": 0.74, "0 to 0.3 eV": 0.16, "0 to 1.5 eV": 0.064}, "shares_at_the_fermi_level_percent": {"Fe 3d": 46, "P 3p": 45, "Tb 5d": 1, "the rest": 9}, "states_at_the_fermi_level_per_eV_per_atom_of_its_element": {"Tb 5d": 0.065, "Fe 3d": 0.72, "P 3p": 0.23}}, "structure": {"cell": {"a": 7.758}, "sites": [["Tb", "2a", 0, 0, 0], ["Fe", "8c", 0.25, 0.25, 0.25], ["P", "24g", 0, 0.15, 0.3522]], "relaxed_in": "r²SCAN", "starting_structure": "a calculated one from the Materials Project"}, "ground_state": {"method": "r²SCAN", "program": "our DFT code", "energy_above_hull_meV_per_atom": 24, "magnetic_order_without_4f_moments": "none"}, "notes_on_the_results": {"notes": ["Part of Tb 5d lies far down, among the s bands, which pull its lower mark down to −11.0 eV, so that isn't given as a value.", "Within 1.5 eV of the Fermi level the density of states, per eV and atom and averaged over about 0.1 eV, is highest (1.48) at −0.35 eV. It stays above half of that from −1.13 to −0.18 eV. Unaveraged, it is under 0.002, as in a gap or a very light band, from about +1.13 to +1.33 eV."]}, "run_times": {"this_property": ["Our DFT code, r²SCAN single point with density of states (17 atoms, 7×7×7 k-mesh, 12×12×12 k-mesh for the density of states): 14 s on 16 vCPUs (AMD EPYC)."]}}